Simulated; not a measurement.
{"property": "adsorption energy", "adsorbate": "SiH2Cl2", "adsorbate_name": "dichlorosilane", "adsorbate_formula": "H2Cl2Si", "surface": "bare rutile GeO₂(110)", "series": ["Adsorption of the chlorosilanes on bare rutile GeO₂(110), changing the number of Cl", "Adsorption of SiH2Cl2 on the bare (110) faces of rutile oxides, changing the metal"], "definition": "The energy of the slab with one adsorbate, less those of the relaxed clean slab and the free adsorbate, so that a negative one means binding. It has no zero-point, thermal or spin–orbit term.", "method": "Plane-wave PAW DFT, with a dipole correction and Gaussian smearing of 0.01 eV, extrapolated to none. r²SCAN+rVV10 relaxed the slabs at a cutoff of 570 eV with the Γ point. rev-vdW-DF2, RPBE-D3, HSE06-D3 and ωB97M-V are self-consistent single points on those structures, at 510 eV (570 for ωB97M-V). D3 is the dftd3 library's, with zero damping for RPBE and Becke–Johnson damping for HSE06. The free adsorbate is in a box, at Γ. The DFT code's cutoffs are the middle of a smooth edge, and its single points have its search for lower electronic states. The slab's runs have no spin, and that with the adsorbate was tested for a magnetic state.", "slab": "The slab was cut from the bulk crystal, with 4 trilayers, of which the lowest 2 are held. Its back is bare and relaxed. Its cell has 96 O and 48 Ge, and one adsorbate on one side, which is 0.93 per nm².", "search": "The learned potential PET-MAD with D3 proposed poses from 80 starts and 48 further moves, and a second search proposed other sites for a product. DFT took a few steps in 12 trials, and went on to relax 4. The search was for the whole molecule, and didn't look for its reactions, whose products may lie much lower. Starts were put in contact, so a barrier may lie between the gas and a structure here.", "known_errors": "Against 25 measured energies of small molecules on bare MgO, TiO₂ and ZnO, r²SCAN+rVV10 passed our check. It missed them by 0.12 eV on average (20% of their mean), always binding too strongly, and changes between like cases by 0.08 eV (23%). The other methods' errors in the energies were 9% in rev-vdW-DF2, 17% in RPBE-D3, 24% in HSE06-D3 and 19% in ωB97M-V. None of those adsorbates had Cl or Si, so this case counts as unchecked. In 76 adsorptions of molecules on silicon and, less often, its oxide and nitride, mostly weak ones, the mean differences from our values corrected to CCSD(T) were 8% (0.05 eV) for r²SCAN+rVV10, 10% for rev-vdW-DF2, 12% for ωB97M-V, 15% for RPBE-D3 and 17% for HSE06-D3. In 70 random cases, two searches that were at least as thorough as this one differed by over 0.05 eV in five (by up to 1.2 eV, or about 50%), and in a sixth only one of them found a minimum with the molecule whole. So a lower structure is missed in a few per cent or more. In 25 cases, 1.3 to 2 times the area moved the energy by 0.02 eV on average (1%), and 0.19 at most. In 27 cases on nine crystalline faces, a slab half as thick again moved it by 0.01 eV on average (1%) and 0.08 at most, but on rutile TiO₂(110) the thickness moved it by up to 0.3 eV (12%).", "notes": ["Binding on this face changes with the number of layers. On the bare slab, split water is bound about 0.1 eV (7%) more weakly than with five or six."], "doubts": ["Some of these results are doubtful; see the notes after them."], "adsorption_energy_eV": {"r²SCAN+rVV10": -0.85, "rev-vdW-DF2": -0.69, "RPBE-D3": -0.57, "HSE06-D3": -0.9, "ωB97M-V": -0.94}, "agreement": "The 5 functionals agree on the sign. They span 0.37 eV, or 44% of r²SCAN+rVV10's value.", "lower_product_from_another_start": {"about": "So in r²SCAN+rVV10 the whole adsorbate is at best metastable. The barrier to this wasn't calculated and may be high, and other products may lie lower.", "mesh": "This state may have a partly filled band, so it and the clean slab also had single points with a Γ-centred 3×3 mesh. Those raise its energy in r²SCAN+rVV10 by 1.00 eV (45% of the first value), and give the values here. A rise from filling a band belongs to this coverage, and would be smaller for a more dilute adsorbate.", "binding": "It is split into Cl2HSi (bonded to the surface's O) and H (bonded to the surface's O). Within the adsorbate 1 Si–H bond opened.", "energy_from_the_same_zero_eV": {"r²SCAN+rVV10": -1.2, "rev-vdW-DF2": -1.71, "RPBE-D3": -1.38, "HSE06-D3": null, "ωB97M-V": null}, "why_null": {"HSE06-D3": "It was run only on the first mesh, which is too coarse for this state.", "ωB97M-V": "This state may have a partly filled band, which a hybrid with full exchange at long range doesn't suit."}, "the_same_on_the_first_mesh_which_is_too_coarse_eV": {"r²SCAN+rVV10": -2.2, "rev-vdW-DF2": -2.72, "RPBE-D3": -2.39, "HSE06-D3": -1.9, "ωB97M-V": null}}, "log10_of_the_desorption_rate_per_s": {"about": "Only an estimate, which takes the binding energy for the barrier. Its prefactor of 1e16 per second is assumed, and could be off by two or three powers of ten. Each 0.1 eV of error in the energy is about another, and r²SCAN+rVV10 mostly binds too strongly, so the true rate is probably higher, and may lie outside the range. A reaction may come first.", "150 °C": {"r²SCAN+rVV10": 6, "range_over_the_functionals": [5, 9]}, "300 °C": {"r²SCAN+rVV10": 9, "range_over_the_functionals": [8, 11]}}, "in_r²SCAN+rVV10": {"geometry": {"about": "A bond here is a distance within 0.4 Å of the sum of two covalent radii, or 0.3 Å with H, and a partial one within about 0.7 Å.", "binding": "Its Cl is near enough to the surface's Ge for a long or partial bond.", "bonds_to_the_surface": {"adsorbate Cl (which had bonds to 1 Si) to surface Ge (which had bonds to 5 O)": {"ang": [2.91], "bond_index_ICOBI": [0.15]}}, "height_of_its_lowest_Cl_over_the_outermost_O_ang": 1.48, "its_most_changed_bonds_free_and_adsorbed_ang": {"Si–Cl": [[2.04, 2.062], [2.04, 2.061]], "Si–H": [[1.473, 1.462], [1.473, 1.471]]}, "largest_move_in_the_slab_but_for_H_ang": {"Ge": 0.04}, "shortest_distance_to_its_periodic_images_ang": 7.97}, "parts_of_the_energy_eV": {"straining_the_slab": 0.07, "straining_the_adsorbate": 0.03, "joining_the_two_in_those_shapes": -0.95}, "rVV10's_term_within_the_whole_eV": -0.4, "bader_charges_e": {"net_on_the_adsorbate's_atoms": 0.1, "at_its_closest_bonds_before_and_after": {"adsorbate Cl (which had bonds to 1 Si)": [-0.78, -0.74], "surface Ge (which had bonds to 5 O)": [2.53, 2.52]}}, "dipole_of_the_free_adsorbate_debye": 1.12, "shift_of_the_vacuum_level_on_adsorption_eV": -0.93, "vibrations": {"about": "Harmonic and unscaled. The slab is fixed. Modes against the surface are rough, and those under 100 cm⁻¹ aren't listed.", "free_per_cm": [2277, 2264, 956, 874, 713, 596, 584, 522, 186], "adsorbed_per_cm": [2344, 2280, 935, 830, 669, 589, 541, 506, 200, 123], "change_of_zero_point_energy_on_adsorption_eV": 0.03}, "other_relaxed_structures_on_the_first_mesh": [{"binding": "1 of its Cl is bonded to 1 Ge of the surface; its Si is bonded to 1 O of the surface.", "closest_bonds": ["adsorbate Cl (which had bonds to 1 Si) to surface Ge (which had bonds to 5 O), 2.41 Å", "adsorbate Si (which had bonds to 2 Cl and 2 H) to surface O (which had bonds to 2 Ge), 1.97 Å"], "energy_from_the_same_zero_eV": -0.75}], "structure": {"about": "In Å, from the slab's nearest atom, with z along the outward normal.", "cell_ang": [[10.619, 0.0, 0.0], [3.333, 10.083, 0.0], [0.0, 0.0, 33.0]], "adsorbate": ["Si -0.17 2.68 2.30", "H -0.37 2.96 3.74", "H 0.67 1.52 1.99", "Cl 0.64 4.39 1.49", "Cl -2.05 2.45 1.49"], "nearest_atoms_of_the_slab": ["O 0.00 0.00 0.00", "O 2.32 1.68 0.00", "Ge -1.82 2.51 -1.41", "Ge 0.51 4.20 -1.41", "O -3.67 2.60 -1.18", "O 1.00 5.98 -1.18", "Ge 1.17 0.83 -1.09", "O -2.32 0.72 -1.19", "O 2.36 4.10 -1.19", "O -1.34 4.30 -1.19", "O 0.02 2.41 -1.16", "O -3.64 5.03 0.00", "O -1.31 6.71 0.00"]}}, "orbital_levels_from_the_vacuum_eV": {"about": "A thin slab's edges differ from a thick crystal's, and may be those of either face. An empty level within 1.2 eV of the vacuum is left out.", "r²SCAN+rVV10": {"clean_slab_over_the_whole_zone": {"highest_filled": -8.26, "lowest_empty": -5.97}, "free_adsorbate": {"highest_filled": -8.08}, "with_the_adsorbate_on_the_mesh": {"highest_filled": -7.35, "lowest_empty": -5.01, "shares_of_those_on_the_adsorbate": [0.0, 0.01]}}, "HSE06": {"clean_slab_over_the_whole_zone": {"highest_filled": -9.12, "lowest_empty": -5.63}, "free_adsorbate": {"highest_filled": -8.72}, "with_the_adsorbate_on_the_mesh": {"highest_filled": -8.24, "lowest_empty": -4.68, "shares_of_those_on_the_adsorbate": [0.0, 0.01]}}}, "notes_on_the_results": {"doubts": ["In the product from another start the highest filled level lies on the slab, and in HSE06 is 2.9 eV above that of the clean one, when both are counted from the vacuum on the slab's far side. That is close to the clean one's gap on the relaxations' mesh (3.5 eV), given that a transfer of charge also shifts the bands. So electrons have probably gone into the slab's conduction band. That energy may then depend more than usual on the coverage and the functional, and a self-trapped state, which could be lower, wasn't searched for."]}, "runs_below": "They are those on the slab with its adsorbate, and any that ran out of memory. The references' had like inputs, and are left out with their warnings. The first steps were stopped after six on purpose, which the DFT code can call a failure.", "run_times": ["search for poses with the learned potential PET-MAD-S 1.6.0 and D3 (149 atoms): 1,576 s on 16 vCPUs (AMD EPYC).", "r²SCAN+rVV10 first steps from several poses in the DFT code, 4 runs (149 atoms): 273 to 711 s each on 8 vCPUs (Intel Xeon).", "r²SCAN+rVV10 relaxation, 2 runs (149 atoms): 87 to 295 s each on 8 vCPUs (Intel Xeon).", "relaxations with a learned potential, and not DFT (149 atoms): 25 s on one shared H100.", "r²SCAN+rVV10 forces at displaced structures, for vibrations, in the DFT code (149 atoms): 2,464 s on 8 vCPUs (Intel Xeon).", "r²SCAN+rVV10 single point, 3 runs (149 atoms): 204 to 444 s each on 8 vCPUs (Intel Xeon).", "rev-vdW-DF2 and RPBE single points, 2 runs (149 atoms): 82 to 84 s each on 8 vCPUs (Intel Xeon).", "HSE06 single point, 2 runs (149 atoms): 793 to 925 s each on 8 vCPUs (Intel Xeon).", "run in the DFT code that needed more memory, 2 runs: 626 to 1,326 s each on 8 vCPUs (Intel Xeon).", "ωB97M-V single point, 2 runs (149 atoms): 742 to 1,769 s each on 16 vCPUs (AMD EPYC, Intel Xeon).", "r²SCAN+rVV10 single point (149 atoms): 119 s on 16 vCPUs (AMD EPYC).", "rev-vdW-DF2 single point (149 atoms): 109 s on 16 vCPUs (Intel Xeon).", "RPBE single point (149 atoms): 102 s on 16 vCPUs (Intel Xeon)."]}